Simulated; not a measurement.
{"material": "amorphous SiO₂/largely crystalline HfO₂ with an oxide layer of 50% Bi and 50% Sc, at 3.6×10¹⁴ cations/cm²", "family": "thinner and thicker dipole layers between amorphous silica and largely crystalline hafnia", "design": {"dopant": "Sc", "codopant": "Bi", "share": 50, "cations": 4}, "added_cations_1e14_per_cm2": {"Bi": 1.81, "Sc": 1.81}, "method": "Learned potentials made this structure. NEP89 quenched the two films, and PET-MAD relaxed them, and then, with every mass set to 25 u, melted the middle of the stack at 5000 K, held it at 3200 K for 4.5 ps, cooled it to 1400 K in 9 ps and then to 100 K, and relaxed it. r²SCAN at 500 eV (PAW, Γ point, dipole correction) then relaxed it for up to 12 steps, towards 0.12 eV/Å. Atoms tagged 0 stayed where the potentials put them, and those tagged 2 moved as one body. The undoped stacks' and crystalline oxides' values were calculated beforehand in the DFT code, with the same PAW files. A threshold shift is the vacuum step of a blank, which is the same stack with a layer of HfO₂, less this stack's. The blank's layer has as many cations as this one. What HSE06 adds to the blank is taken from a blank with eight. No cell was tested for whether bonds still join the silica to the hafnia.", "check_against_measurements": "At this dose the method failed its check. With La, Al and Y, mean shifts from the blank were 0.165 V off, where predicting no shift gives 0.166, though the three came out in the measured order. From the stack with no layer, which wasn't the check's zero, they were 0.05 V off. The measured values were interpolated or scaled from other doses, and the other elements and quantities are unchecked at this one. No measured shift was compared for Bi. Measured with Sc alone, in other stacks: −0.05 V for a whole film of its oxide, with fixed charge taken out (Adachi et al., ECS Transactions 11(4), 157, 2007).", "limits": "There is no silicon channel, gate metal or fixed charge, and the layer was put at the interface by hand. The potentials have no explicit long-range electrostatics. PET-MAD's energies favour large dipoles more than r²SCAN's do, so it probably exaggerates differences between layers. The slab's free faces can set its gap. The melt's height is fixed by an assumed volume for each oxide, which the added thickness mostly repeats.", "note": "This is one small glass. Its step scatters from glass to glass by 0.6 to 1.2 V, depending on the layer, so only the mean of many is a prediction. A state's shares are as the DFT code divides it among the atoms, and another division would give other shares.", "zero_of_the_shifts": "The blank only adds HfO₂ to HfO₂, which should shift nothing, yet its vacuum step lies 0.21 ± 0.05 V from that of the stack with no layer, for an unknown cause. So the zero of these shifts is unsure by about that much, and those from the blank were mostly more negative than the measured ones.", "threshold_shift_of_all_cells_V": {"mean": -0.332, "standard_error": 0.062, "cells": 126, "mean_from_the_stack_with_no_layer": -0.119}, "r2SCAN": {"vacuum_step_hafnia_less_silica_eV": -1.089, "slab_gap_eV": 3.968, "highest_filled_state_shares": {"Si": 0.0, "O": 0.84, "Hf": 0.04, "Bi": 0.11, "Sc": 0.01}, "lowest_empty_state_shares": {"Si": 0.0, "O": 0.4, "Hf": 0.26, "Bi": 0.32, "Sc": 0.02}, "threshold_shift_V": -0.258, "largest_force_left_eV_per_angstrom": 0.057, "dopants": {"Bi": {"effective_coordination_number": 4.5, "oxygen_bond_angstrom": 2.276, "share_of_its_oxygens_on_Si": 0.1, "share_of_its_oxygens_on_Hf": 0.9}, "Sc": {"effective_coordination_number": 5.27, "oxygen_bond_angstrom": 2.095, "share_of_its_oxygens_on_Si": 0.33, "share_of_its_oxygens_on_Hf": 0.83}}, "Si_O_Si_bridges": 44, "oxygens_on_one_Si": 8, "O_O_bonds": 0}, "structure_from_the_learned_potentials": {"cell_angstrom": [10.5, 10.5, 28.0], "elements": "Si O Si O O Si Si O Si O O O O Si O Si O O O O Si O Si O O Si Si Si O O O O Si O O Si O O O Si O O O Si O Si O O O O O O O Si Si O O O O O O O Si Si Si O Si O O Si O O Hf Hf Hf Hf Hf O O O Hf Hf O Hf Hf O O O O O O Hf O O O O O O Hf Hf O Hf O O O O O O Hf O O O Hf O Hf O Hf Hf O O O O O Hf O Hf O O O O O Hf Hf O Hf Hf O O O O O O O O Bi O O Sc O O Bi O O Sc", "tags": "1111001010010000000001011110000101010010101000101011001100011111111100112221222221112211211212121111121211121212221211212212121212211221211121221111111111", "positions_angstrom": [[7.302, 4.852, 9.19], [2.912, 0.995, 12.073], [1.644, 1.725, 11.371], [8.989, 10.413, 12.812], [0.617, 8.298, 5.812], [5.634, 7.336, 8.492], [5.766, 4.971, 11.917], [6.863, 6.361, 8.942], [9.527, 0.176, 11.317], [8.092, 10.269, 7.888], [0.619, 5.64, 5.947], [4.791, 7.782, 9.744], [3.835, 1.949, 5.321], [0.667, 4.243, 6.777], [4.625, 6.351, 7.666], [8.202, 0.136, 6.293], [4.425, 3.103, 7.563], [7.179, 9.641, 5.481], [0.771, 4.534, 8.376], [8.822, 2.155, 8.522], [4.677, 1.736, 8.401], [6.382, 4.332, 10.481], [8.435, 2.931, 7.155], [2.446, 9.136, 9.764], [6.213, 6.517, 12.083], [2.863, 5.917, 11.598], [4.384, 0.867, 11.337], [1.352, 7.004, 6.407], [7.817, 1.752, 6.17], [5.42, 7.312, 5.32], [9.778, 3.491, 6.455], [10.438, 9.683, 10.443], [3.579, 0.453, 5.964], [6.252, 4.197, 13.286], [2.006, 3.444, 6.345], [3.696, 8.547, 10.616], [9.753, 10.49, 5.813], [1.272, 7.04, 8.041], [3.164, 7.513, 11.736], [5.799, 8.831, 5.886], [4.554, 9.778, 11.158], [2.869, 7.014, 5.859], [8.052, 6.567, 13.982], [7.788, 0.97, 8.936], [6.238, 1.427, 8.725], [0.658, 9.84, 6.309], [8.791, 5.094, 9.714], [2.009, 0.063, 5.754], [0.205, 6.587, 10.27], [0.725, 9.852, 7.918], [6.597, 9.578, 16.92], [5.693, 1.248, 12.175], [3.978, 0.544, 7.542], [3.627, 3.347, 6.167], [1.458, 4.083, 13.3], [1.498, 1.154, 9.834], [5.976, 8.555, 7.479], [4.214, 4.76, 5.568], [7.401, 4.099, 7.678], [1.696, 5.586, 12.686], [8.207, 0.595, 10.461], [4.14, 1.717, 9.947], [9.327, 6.077, 10.923], [1.176, 5.903, 9.183], [7.43, 7.409, 12.732], [4.153, 4.978, 11.883], [1.182, 10.072, 9.445], [9.481, 5.039, 12.11], [4.566, 9.791, 5.403], [4.319, 6.324, 6.063], [1.755, 3.234, 11.904], [2.514, 5.61, 10.033], [6.875, 4.383, 21.148], [9.462, 2.63, 22.247], [4.212, 9.632, 22.24], [0.572, 2.598, 18.548], [9.464, 9.629, 22.244], [8.315, 0.883, 22.672], [5.466, 6.131, 20.664], [2.744, 6.132, 20.859], [1.628, 4.383, 21.151], [5.347, 6.392, 18.592], [7.094, 2.49, 17.085], [9.93, 1.43, 14.058], [9.461, 6.128, 22.246], [5.506, 4.385, 22.623], [9.083, 6.38, 17.506], [9.616, 4.062, 18.305], [0.256, 7.885, 22.613], [4.007, 7.932, 18.932], [8.61, 0.473, 15.316], [1.628, 7.883, 21.143], [2.549, 4.036, 14.523], [8.314, 4.383, 22.675], [8.51, 7.398, 11.459], [0.255, 4.378, 22.621], [1.483, 9.547, 16.967], [1.567, 4.398, 19.059], [2.793, 4.386, 16.444], [0.27, 9.777, 18.503], [4.258, 0.947, 18.176], [6.877, 7.878, 21.145], [1.418, 5.956, 16.81], [2.741, 2.635, 20.863], [3.994, 9.128, 16.728], [4.719, 3.394, 16.553], [1.844, 2.712, 17.003], [0.217, 2.625, 20.665], [5.521, 2.423, 18.419], [7.996, 6.129, 20.853], [6.407, 4.423, 18.921], [5.462, 2.641, 20.664], [6.878, 0.883, 21.145], [2.741, 9.633, 20.852], [8.002, 0.506, 17.202], [5.504, 0.884, 22.612], [6.23, 3.043, 15.092], [5.193, 9.567, 18.388], [8.315, 7.875, 22.672], [7.97, 2.337, 13.716], [7.991, 2.634, 20.858], [3.065, 7.886, 22.67], [5.833, 1.144, 14.915], [4.212, 2.634, 22.249], [1.127, 7.814, 18.916], [1.626, 0.882, 21.145], [6.558, 7.947, 19.048], [3.065, 0.881, 22.671], [7.854, 4.27, 15.556], [0.214, 9.634, 20.659], [5.506, 7.883, 22.616], [6.974, 0.407, 13.469], [7.896, 4.676, 17.456], [3.064, 4.386, 22.68], [4.213, 6.133, 22.249], [0.296, 5.924, 18.454], [5.464, 9.628, 20.656], [0.034, 3.502, 13.935], [6.898, 8.878, 13.213], [6.711, 0.831, 18.987], [0.221, 6.128, 20.666], [1.496, 0.857, 19.096], [0.255, 0.878, 22.619], [7.988, 9.63, 20.863], [7.925, 7.822, 16.257], [9.051, 9.239, 17.693], [0.105, 1.345, 11.906], [8.518, 4.492, 13.645], [3.875, 5.918, 17.3], [9.713, 1.16, 18.07], [2.78, 0.53, 16.122], [1.072, 0.801, 14.78], [6.594, 6.26, 16.987], [2.726, 7.752, 17.402]]}, "structure_after_r2SCAN": {"cell_angstrom": [10.5, 10.5, 28.0], "elements": "Si O Si O O Si Si O Si O O O O Si O Si O O O O Si O Si O O Si Si Si O O O O Si O O Si O O O Si O O O Si O Si O O O O O O O Si Si O O O O O O O Si Si Si O Si O O Si O O Hf Hf Hf Hf Hf O O O Hf Hf O Hf Hf O O O O O O Hf O O O O O O Hf Hf O Hf O O O O O O Hf O O O Hf O Hf O Hf Hf O O O O O Hf O Hf O O O O O Hf Hf O Hf Hf O O O O O O O O Bi O O Sc O O Bi O O Sc", "tags": "1111001010010000000001011110000101010010101000101011001100011111111100112221222221112211211212121111121211121212221211212212121212211221211121221111111111", "positions_angstrom": [[7.258, 4.83, 9.168], [2.881, 1.087, 12.09], [1.581, 1.667, 11.316], [8.967, 10.17, 12.718], [0.617, 8.298, 5.812], [5.634, 7.336, 8.492], [5.684, 4.806, 11.826], [6.863, 6.361, 8.942], [9.51, 0.024, 11.26], [8.092, 10.269, 7.888], [0.619, 5.64, 5.947], [4.831, 7.831, 9.754], [3.835, 1.949, 5.321], [0.667, 4.243, 6.777], [4.625, 6.351, 7.666], [8.202, 0.136, 6.293], [4.425, 3.103, 7.563], [7.179, 9.641, 5.481], [0.771, 4.534, 8.376], [8.822, 2.155, 8.522], [4.677, 1.736, 8.401], [6.285, 4.232, 10.372], [8.435, 2.931, 7.155], [2.422, 9.005, 9.764], [6.122, 6.352, 11.98], [2.834, 5.826, 11.596], [4.332, 0.854, 11.338], [1.352, 7.004, 6.407], [7.817, 1.752, 6.17], [5.42, 7.312, 5.32], [9.778, 3.491, 6.455], [10.413, 9.542, 10.38], [3.579, 0.453, 5.964], [6.206, 3.998, 13.151], [2.006, 3.444, 6.345], [3.676, 8.475, 10.648], [9.753, 10.49, 5.813], [1.272, 7.04, 8.041], [3.194, 7.408, 11.76], [5.799, 8.831, 5.886], [4.4, 9.744, 11.275], [2.869, 7.014, 5.859], [7.934, 6.303, 13.875], [7.788, 0.97, 8.936], [6.238, 1.427, 8.725], [0.658, 9.84, 6.309], [8.738, 4.984, 9.741], [2.009, 0.063, 5.754], [0.162, 6.534, 10.244], [0.725, 9.852, 7.918], [6.541, 9.228, 16.691], [5.693, 1.189, 12.096], [3.978, 0.544, 7.542], [3.627, 3.347, 6.167], [1.339, 3.96, 13.171], [1.494, 1.037, 9.814], [5.976, 8.555, 7.479], [4.214, 4.76, 5.568], [7.401, 4.099, 7.678], [1.655, 5.499, 12.672], [8.206, 0.539, 10.44], [4.108, 1.674, 9.929], [9.326, 5.957, 10.916], [1.169, 5.897, 9.172], [7.345, 7.2, 12.652], [4.073, 4.812, 11.846], [1.18, 9.964, 9.439], [9.565, 4.921, 12.092], [4.566, 9.791, 5.403], [4.319, 6.324, 6.063], [1.559, 3.215, 11.709], [2.508, 5.611, 10.014], [6.808, 4.005, 20.903], [9.395, 2.251, 22.002], [4.145, 9.254, 21.995], [0.535, 2.224, 18.304], [9.397, 9.251, 21.999], [8.248, 0.505, 22.427], [5.399, 5.752, 20.419], [2.677, 5.754, 20.614], [1.561, 4.004, 20.906], [5.275, 6.023, 18.355], [7.036, 2.169, 16.886], [9.87, 1.202, 13.969], [9.394, 5.75, 22.001], [5.439, 4.007, 22.378], [9.021, 6.028, 17.341], [9.585, 3.701, 18.097], [0.189, 7.506, 22.368], [3.939, 7.571, 18.678], [8.471, 0.206, 15.119], [1.562, 7.505, 20.898], [2.487, 3.763, 14.326], [8.247, 4.004, 22.43], [8.459, 7.243, 11.433], [0.188, 4.0, 22.376], [1.455, 9.197, 16.72], [1.552, 4.028, 18.798], [2.715, 4.039, 16.253], [0.239, 9.407, 18.253], [4.194, 0.584, 17.934], [6.81, 7.499, 20.9], [1.337, 5.582, 16.56], [2.674, 2.256, 20.618], [3.96, 8.767, 16.472], [4.653, 3.065, 16.373], [1.816, 2.311, 16.765], [0.15, 2.246, 20.42], [5.446, 2.069, 18.193], [7.929, 5.75, 20.608], [6.342, 4.055, 18.715], [5.396, 2.262, 20.418], [6.812, 0.504, 20.9], [2.674, 9.255, 20.606], [7.937, 0.162, 17.024], [5.438, 0.506, 22.367], [6.176, 2.774, 14.927], [5.126, 9.199, 18.137], [8.248, 7.497, 22.427], [7.908, 2.103, 13.556], [7.924, 2.256, 20.613], [2.998, 7.508, 22.425], [5.754, 0.882, 14.771], [4.145, 2.256, 22.004], [1.082, 7.446, 18.664], [1.559, 0.504, 20.9], [6.497, 7.57, 18.795], [2.998, 0.503, 22.426], [7.85, 3.953, 15.386], [0.147, 9.255, 20.414], [5.439, 7.505, 22.371], [6.936, 0.176, 13.356], [7.854, 4.314, 17.288], [2.998, 4.008, 22.435], [4.146, 5.755, 22.004], [0.249, 5.559, 18.22], [5.397, 9.25, 20.411], [-0.03, 3.297, 13.854], [6.821, 8.659, 13.129], [6.649, 0.474, 18.749], [0.154, 5.75, 20.421], [1.442, 0.485, 18.86], [0.188, 0.499, 22.374], [7.921, 9.252, 20.618], [7.856, 7.463, 16.078], [8.995, 8.906, 17.493], [0.075, 1.186, 11.865], [8.454, 4.232, 13.491], [3.812, 5.574, 17.048], [9.691, 0.814, 17.777], [2.761, 0.186, 15.881], [0.971, 0.49, 14.644], [6.534, 5.869, 16.77], [2.676, 7.392, 17.123]]}, "run_times": ["melt and quench of 2 cells with the learned potential PET-MAD, 64 runs (154 atoms): 2,175 to 4,203 s each on 4 vCPUs (AMD EPYC, Intel Xeon).", "r²SCAN relaxation, 128 runs (154 atoms): 75 to 1,168 s each on 16 vCPUs (AMD EPYC, Intel Xeon).", "HSE06 single point, 4 runs (154 atoms): 345 to 671 s each on 16 vCPUs (AMD EPYC, Intel Xeon)."]}